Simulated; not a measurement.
{"formula": "Mg2ZnF6", "space_group": "P-3m1", "property": "effective masses", "method": {"name": "r²SCAN without spin–orbit coupling or phonons, as the bare bands' conductivity masses, averaged over each edge's carriers at 300 K", "program": "The DFT code and BoltzTraP2 26.3.1", "known_error": "We have no test on bands as narrow as its holes', whose masses depend strongly on the functional, and whose real carriers often hop as small polarons, while in our tests the electrons' masses of 12 semiconductors were 8% off HSE06's."}, "notes": ["A carrier's mass is the harmonic mean over directions.", "The distance to the next band is the least at one k-point, among the states within 0.1 eV of the edge.", "A density-of-states mass gives the effective density of states at 300 K, and can lie under the conductivity mass where a band isn't parabolic.", "Values are capped at 50 mₑ. A heavier mass is only rough, and the interpolation's noise can make it far too light.", "The remaining notes are on the crystal's structure and ground state.", "The gap of a halide in r²SCAN is typically 25 to 35% too narrow, by our tests."], "caution": "Some of these results are doubtful; see the notes after them.", "values": {"electron_mass_mₑ": 0.56, "electron_masses_by_direction_mₑ": {"in the ab plane": 0.54, "along c": 0.59}, "electron_density_of_states_mass_mₑ": 0.55, "effective_density_of_conduction_states_at_300_K_per_cm3": 1e+19, "conduction_bottom_at": "Γ", "distance_to_the_next_conduction_band_eV": 1.95, "hole_mass_mₑ": "over 50", "hole_masses_by_direction_mₑ": {"in the ab plane": "over 50", "along c": "over 50"}, "hole_density_of_states_mass_mₑ": 36, "effective_density_of_valence_states_at_300_K_per_cm3": 5.5e+21, "valence_top_at": "L", "distance_to_the_next_valence_band_eV": 0.0}, "structure": {"cell": {"a": 8.958, "c": 4.358}, "sites": [["Mg", "6g", 0.3389, 0, 0], ["Zn", "1a", 0, 0, 0], ["Zn", "2d", "1/3", "2/3", 0.4975], ["F", "6i", 0.1155, 0.8845, 0.7831], ["F", "6i", 0.2225, 0.7775, 0.2415], ["F", "6i", 0.4454, 0.5546, 0.7607]], "relaxed_in": "r²SCAN", "starting_structure": "a calculated one from the Alexandria database"}, "ground_state": {"method": "r²SCAN", "program": "dft", "energy_above_hull_meV_per_atom": 72, "magnetic_order": "none"}, "notes_on_the_results": {"notes": ["Holes, whose edge lies at L: 110 mₑ in the ab plane and 51 along c, with a harmonic mean of 79. Their density-of-states mass, with all bands and valleys, is 36.3 mₑ. At the edge's own wavevector, the next band lies 0.02 eV lower. Among the states within 0.1 eV of the edge, that vertical distance falls to zero.", "A check of the slopes at some points suggests that the interpolation makes the holes about 13% too heavy."]}, "run_times": {"this_property": ["r²SCAN single point with band energies, 5 runs (27 atoms, 36 k-points): from 7 s (bands at 38 k-points) to 32 s (bands at 320 k-points) on 16 vCPUs (AMD EPYC), summing to 81 s.", "r²SCAN single point with band energies (27 atoms, 36 k-points, bands at 1 k-point): 10 s on 4 vCPUs (AMD EPYC).", "BoltzTraP2, band interpolation and Boltzmann transport (27 atoms, 7 bands, 112 irreducible k-points): 5 s on 4 vCPUs (AMD EPYC).", "Together these used 23 vCPU-minutes."]}}